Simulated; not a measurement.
{"reaction": "Hf(SiH3)(NMe2)3 → Hf(NMe2)3 + SiH3", "what": "Loss of SiH3 from tris(dimethylamido)(silyl)hafnium as a radical, in the gas", "ligands": {"SiH3": "silyl", "NMe2": "dimethylamido"}, "about": "Each species is calculated as one uncharged molecule in vacuum, in its lowest form found, whatever its form in a real solid, liquid or vapour. Molecules are chosen to fill series, and some have never been made.", "series": ["Loss of SiH3 from M(SiH3)(NMe2)3 as a radical, in the gas", "Loss of X from Hf(NMe2)3X as a radical, in the gas", "Loss of SiH3 from Hf(SiH3)Z3 as a radical, in the gas"], "method": {"program": "The DFT code, in Gaussian basis sets, with all electrons and scalar relativity (X2C).", "structures": "Shapes, conformers and spins were searched with the learned potential OrbMol-v2. The lowest few of each spin were then relaxed in PBE0-D3(BJ), which also gave the harmonic vibrations. That used x2c-TZVPPall on C and H, and the energies' basis on other atoms.", "energies": "Single points on those structures, each with a search for lower electronic states, in x2c-TZVPPall (quadruple zeta from K on) with added diffuse functions, and with no counterpoise correction. Open shells are unrestricted, and so is a singlet where that lowers it. Each species has the spin that is lowest in ωB97M-V, which is the main method. ωB97M(2) is a double hybrid. Its second-order term can fail badly for a partly filled d shell, above all in the first row.", "CCSD(T)": "On restricted Hartree–Fock orbitals, in x2c-TZVPPall, plus MP2's change on going to x2c-QZVPPall with added diffuse functions. Hf to Hg instead have cc-pwCVTZ-PP and cc-pwCVQZ-PP, with core potentials. The valence is correlated, with any shells just under it, and the rest is frozen. It isn't extrapolated to a complete basis.", "thermal_terms": "An ideal gas at 1 bar, of rigid rotors with PBE0-D3(BJ)'s unscaled harmonic vibrations. The entropy of modes under about 100 cm⁻¹ is damped by Grimme's formula. Only one conformer counts, so entropies and free energies of floppy molecules are rough. All the methods share these terms, and the spin–orbit shift.", "charges_and_bond_orders": "Intrinsic charges and spin populations come from the DFT code's own form of intrinsic atomic orbitals, and bond orders are Wiberg–Mayer indices in similar orbitals.", "spin_orbit_coupling": "Its shift is that of self-consistent two-component PBE0, in a triple-zeta basis with spin–orbit core potentials on heavy atoms. A light degenerate radical has its first-order lowering instead, and a free F, Cl or Br atom has its hydride's shift plus that lowering (an atom's from the DFT code's built-in PBE atom)."}, "check_against_measurements": "This reaction counts as unchecked, as the check had too few cases like it. On 30 measured transition metals' bond enthalpies (nearly all to F, Cl or methyl, and none of them to Zr or Hf), ωB97M-V is off by a mean of 18 kJ/mol (4.8%), and passes the marks that were set beforehand.", "check_of_the_search": "Of 139 random reactions that were searched again, with 2.5 times the effort and other random starts, 0 of 263 species and 2 of 32 saddles came out over 4 kJ/mol lower. The largest fall in a barrier was 41 kJ/mol (13%). The reaction enthalpies moved by a mean of 0.1 kJ/mol (0.04%). That leaves out 1 whose repeat hadn't ended.", "products_less_reactants": {"enthalpy_at_298_K_kJ_per_mol": {"ωB97M-V": 307.1, "PBE0-D3(BJ)": 293.8, "r²SCAN-D4": 281.4, "ωB97M(2)": 304.6, "CCSD(T)": 301.2}, "agreement": "The 5 values agree on its sign. They span 26 kJ/mol, or 8% of ωB97M-V's.", "its_parts_kJ_per_mol": {"ωB97M-V electronic energy": 313.6, "spin–orbit shift": 0.3, "PBE0-D3(BJ) zero-point energy": -8.5, "heating to 298 K": 1.7}, "PBE0-D3(BJ)_entropy_at_298_K_J_per_mol_K": 164, "ωB97M-V_Gibbs_energy_at_1_bar_kJ_per_mol": {"298 K": 258, "500 K": 224, "700 K": 190}, "D3(BJ)_dispersion's_part_of_PBE0's_value_kJ_per_mol": 15.0}, "the_broken_bond_in_PBE0-D3(BJ)": {"ligand": "SiH3", "distances_Å": {"Hf–Si": 2.749}, "bond_order": 0.79, "relaxed_force_constant_N_per_m": 102, "ligand's_intrinsic_charge_e": -0.42, "ligand's_Bader_charge_e": -0.55, "electronic_energy_to_part_the_unrelaxed_fragments_kJ_per_mol": 314, "their_relaxation_afterwards_kJ_per_mol": {"the rest": -4, "the ligand": -9}}, "ceilings_on_the_rate": {"method": "A rough ceiling, as no path was searched: the equilibrium constant, times the rate at which the two products would rejoin if every collision of hard spheres 5 Å across did so, and at most kT/h. A barrier to rejoining, a change of spin or the need to line up makes the real rate lower, perhaps by powers of ten. It's the forward rate alone, in the high-pressure limit, so a small molecule at a reactor's pressure can be far slower, and a surface far faster. The rates aren't checked against measurements, and an error of 10 kJ/mol changes one 8-fold at 300 °C. The methods share their entropies, whose error can be tenfold too, and isn't in the spread.", "200 °C": {"log10_of_the_rate_per_s": {"ωB97M-V": -15.3, "PBE0-D3(BJ)": -13.9, "r²SCAN-D4": -12.5, "ωB97M(2)": -15.1, "CCSD(T)": -14.7}, "spread_across_methods_in_powers_of_ten": 2.8, "in_ωB97M-V": {"set_by": "the products' parting", "ΔH_kJ_per_mol": 305, "log10_of_the_prefactor_of_exp(−ΔH/RT)_per_s": 18.3}}, "300 °C": {"log10_of_the_rate_per_s": {"ωB97M-V": -9.4, "PBE0-D3(BJ)": -8.2, "r²SCAN-D4": -7.1, "ωB97M(2)": -9.2, "CCSD(T)": -8.9}, "spread_across_methods_in_powers_of_ten": 2.3, "in_ωB97M-V": {"set_by": "the products' parting", "ΔH_kJ_per_mol": 304, "log10_of_the_prefactor_of_exp(−ΔH/RT)_per_s": 18.2}}, "400 °C": {"log10_of_the_rate_per_s": {"ωB97M-V": -5.3, "PBE0-D3(BJ)": -4.3, "r²SCAN-D4": -3.3, "ωB97M(2)": -5.1, "CCSD(T)": -4.9}, "spread_across_methods_in_powers_of_ten": 2.0, "in_ωB97M-V": {"set_by": "the products' parting", "ΔH_kJ_per_mol": 302, "log10_of_the_prefactor_of_exp(−ΔH/RT)_per_s": 18.1}}}, "species": [{"species": "Hf(SiH3)(NMe2)3", "name": "tris(dimethylamido)(silyl)hafnium", "formula": "C6H21HfN3Si", "spin": "singlet", "starts_relaxed": {"by the learned potential": 32, "by DFT, until clearly higher": 1}, "in_PBE0-D3(BJ)": {"bonds_to_the_centre": [{"ligand": "SiH3", "count": 1, "distances_Å": {"Hf–Si": 2.749}, "bond_order": 0.79, "relaxed_force_constant_N_per_m": 102, "ligand's_intrinsic_charge_e": -0.42}, {"ligand": "NMe2", "count": 3, "distances_Å": {"Hf–N": 2.011}, "bond_order": 1.05, "relaxed_force_constant_N_per_m": 324, "ligand's_intrinsic_charge_e": -0.26}], "angles_degrees": {"N–Hf–N": [113], "N–Hf–Si": [106]}, "centre's_charge_e": {"intrinsic": 1.21, "Bader": 2.25}, "dipole_moment_D": 3.9, "highest_filled_level_eV": -6.31, "orbital_gap_eV": 5.91, "zero_point_energy_kJ_per_mol": 703.4, "entropy_at_298_K_J_per_mol_K": 586, "strongest_harmonic_infrared_bands_[cm⁻¹,km/mol]": [[857, 270], [979, 319], [2135, 380], [2982, 372], [3022, 189]], "atoms_Å": "Hf 0.000 0.000 0.000; Si -1.765 -0.032 2.107; H -1.924 1.288 2.803; H -3.165 -0.422 1.732; H -1.399 -0.986 3.205; C 2.175 -1.062 1.599; N 1.828 0.113 0.830; C 2.862 1.112 0.841; H 3.062 -1.570 1.198; H 2.372 -0.815 2.651; H 1.351 -1.789 1.600; H 2.568 1.979 0.248; H 3.079 1.458 1.861; H 3.801 0.725 0.422; C 0.479 -2.903 -1.218; N -0.310 -1.723 -0.990; C -1.623 -1.800 -1.593; H 1.462 -2.806 -0.754; H -0.004 -3.799 -0.804; H 0.635 -3.083 -2.290; H -2.198 -2.651 -1.207; H -2.212 -0.900 -1.370; H -1.569 -1.896 -2.686; C -1.019 1.834 -2.395; N -0.478 1.628 -1.078; C -0.247 2.867 -0.367; H -0.341 2.433 -3.019; H -1.176 0.880 -2.901; H -1.981 2.362 -2.360; H 0.129 2.673 0.647; H -1.171 3.447 -0.250; H 0.491 3.502 -0.876"}}, {"species": "Hf(NMe2)3", "name": "tris(dimethylamido)hafnium", "formula": "C6H18HfN3", "spin": "doublet", "⟨S²⟩_in_ωB97M-V": 0.752, "starts_relaxed": {"by the learned potential": 32, "by DFT, until clearly higher": 1}, "in_PBE0-D3(BJ)": {"bonds_to_the_centre": [{"ligand": "NMe2", "count": 3, "distances_Å": {"Hf–N": 2.024}, "bond_order": 1.01, "relaxed_force_constant_N_per_m": 302, "ligand's_intrinsic_charge_e": -0.33}], "angles_degrees": {"N–Hf–N": [120]}, "centre's_charge_e": {"intrinsic": 0.98, "Bader": 1.86}, "centre's_intrinsic_spin_population": 1.04, "dipole_moment_D": 0.32, "highest_filled_level_eV": -4.0, "orbital_gap_eV": 3.04, "zero_point_energy_kJ_per_mol": 639.5, "entropy_at_298_K_J_per_mol_K": 534, "strongest_harmonic_infrared_bands_[cm⁻¹,km/mol]": [[984, 354], [1293, 151], [2971, 678], [3010, 225], [3069, 131]], "atoms_Å": "Hf 0.000 0.000 0.000; C 2.575 1.302 -0.858; N 1.780 0.101 -0.957; C 2.414 -0.897 -1.779; H 2.723 1.781 -1.837; H 3.569 1.097 -0.437; H 2.100 2.036 -0.198; H 3.382 -1.215 -1.366; H 2.600 -0.523 -2.796; H 1.783 -1.784 -1.875; C -2.120 1.656 1.350; N -0.992 1.705 0.450; C -0.739 3.041 -0.024; H -1.969 2.306 2.224; H -3.052 1.972 0.860; H -2.275 0.643 1.735; H 0.094 3.054 -0.732; H -1.612 3.456 -0.546; H -0.493 3.728 0.798; C -0.179 -3.003 0.102; N -0.945 -1.782 0.170; C -2.350 -2.036 0.350; H 0.892 -2.793 0.006; H -0.301 -3.609 1.011; H -0.474 -3.627 -0.754; H -2.553 -2.567 1.292; H -2.920 -1.104 0.363; H -2.756 -2.652 -0.465"}}, {"species": "SiH3", "name": "silyl radical", "formula": "H3Si", "smiles": "[SiH3]", "spin": "doublet", "⟨S²⟩_in_ωB97M-V": 0.751}], "run_times": ["search over shapes, conformers and spins, with the learned potential OrbMol-v2, 3 runs (4 to 32 atoms): 11 to 276 s each on 4 vCPUs (AMD EPYC).", "PBE0-D3(BJ) relaxations and vibrations, in the DFT code, 2 runs (28 to 32 atoms): 367 to 668 s each on 16 vCPUs (AMD EPYC).", "single points in four functionals, with PBE0's charges and bond orders, in the DFT code, 2 runs (28 to 32 atoms): 234 to 269 s each on 16 vCPUs (AMD EPYC).", "PBE0-D3(BJ) relaxations and vibrations, in the DFT code (4 atoms): 9 s on 4 vCPUs (AMD EPYC).", "single points in four functionals, with PBE0's charges and bond orders, in the DFT code (4 atoms): 11 s on 4 vCPUs (AMD EPYC).", "PBE0 single points without and with spin–orbit coupling, in the DFT code (32 atoms): 32 s on 16 vCPUs (AMD EPYC).", "CCSD(T) in a triple-zeta basis, and MP2 in a quadruple-zeta one, in the DFT code (32 atoms): 75 s on one H200.", "PBE0 single points without and with spin–orbit coupling, in the DFT code (28 atoms): 122 s on 8 vCPUs (AMD EPYC).", "CCSD(T) in a triple-zeta basis, and MP2 in a quadruple-zeta one, in the DFT code (28 atoms): 174 s on one H100.", "PBE0 single points without and with spin–orbit coupling, in the DFT code (4 atoms): 4 s on 4 vCPUs (AMD EPYC).", "CCSD(T) in a triple-zeta basis, and MP2 in a quadruple-zeta one, in the DFT code (4 atoms): 4 s on 4 vCPUs (AMD EPYC).", "PBE0-D3(BJ) single points of the two unrelaxed fragments, in the DFT code (28 atoms): 46 s on 8 vCPUs (AMD EPYC)."]}